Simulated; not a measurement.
{"molecule": "PCl2", "what": "The cross section and rate for the ionisation of phosphorus dichloride by electrons, with its polarisability, in the gas", "formula": "Cl2P", "about": "Each species is calculated as one molecule in vacuum, in its lowest form found. Molecules are chosen to fill series, and some have never been made.", "series": ["The ions of MCl2, in the gas", "The ions of PClX, in the gas", "The ions of PX2, in the gas", "The ions of PH₂₋ₙClₙ, in the gas", "The ions of PF₂₋ₙClₙ, in the gas", "The ions of PClₙ, in the gas", "The ions of PCl₂₋ₙBrₙ, in the gas"], "method": {"structure": "The lowest form found of the neutral, a doublet, from starts that the learned potential OrbMol-v2 proposed. It was relaxed in ωB97X-D3(BJ), in PySCF.", "cross_section": "The binary-encounter-Bethe (BEB) model of Kim and Rudd (Phys. Rev. A 50, 3954), a formula with no fitted constant, on the binding and kinetic energies of Hartree–Fock orbitals from PySCF 2.15.1. Those are in def2-TZVP. The level with the largest share (94%) of the orbital that ωB97X-D3(BJ)'s ion lacks is moved to ωB97M-V's vertical ionisation energy, as is any that lies above that, and the others keep Hartree–Fock's energies, which are often too deep. The rates depend strongly on those levels, so they're rougher than the peak. It's the total over all the ions that a collision gives, but leaves out excitation followed by autoionisation. Orbitals of like energies are listed together. Atoms beyond Ne have that basis uncontracted, and SBKJC core potentials, after Huo and Kim (Chem. Phys. Lett. 319, 576). Ionisation from those cores is left out.", "on_G₀W₀'s_levels": "The same sum, on ωB97X-D3(BJ)'s orbitals in that basis, with their binding energies from PySCF's G₀W₀ (density-fitted, by analytic continuation), and with no level moved. Each estimates a band of the photoelectron spectrum, without spin–orbit coupling, though beyond about 20 eV a real band often breaks up into satellites. Levels that DFT puts deeper than 40 eV only keep DFT's energies, and are marked so. A level's make-up is Löwdin's, in the free atoms' orbitals. Each spin has levels of its own, which only roughly stand for the ion's multiplets.", "dipole_and_polarisability": "ωB97M-V without its VV10 term, in PySCF, with all electrons in x2c-TZVPPall and diffuse functions. The polarisability is the electronic part alone, from the dipole in small static fields."}, "checks_against_measurements": ["On 13 measured peak cross sections of main-group molecules (etchants, CO2 and halides of Si, Ga, Ge and Sn), BEB on Hartree–Fock's levels is off by a mean of 1.54 Å² (20.6%), and it misses the limits that were set beforehand (20% in values, 50% in their differences, and 85% of those with the right sign). Its mean signed error is -9.8%, and its largest is 3.71 Å². Its differences between related molecules are 38% off, and 10 of the 11 that are clearly not zero have the right sign. On those 13, BEB on G₀W₀'s levels is off by 22.7%, and misses the limits too. On 7 more (alcohols, oxides of nitrogen and C2H2), which are too few to judge, the two are off by 12.5% and 20.6%, or 16.1% and 19.5% with a rough value for SiMe4.", "The rates, and the cross sections away from the peak, aren't checked.", "On 240 measured photoelectron bands up to 20 eV, of 50 small closed-shell molecules with no metal (matched in order), G₀W₀ is off by a mean of 0.24 eV (1.6%) and at most 1.0 eV, which passes the limit of 3% that was set beforehand. On 58 measured first bands of closed shells, many with heavy atoms, G₀W₀ is off by a mean of 0.15 eV (1.3%) and at most 0.5 eV, which passes the limit of 3% that was set beforehand. Radicals' aren't checked.", "On 16 measured polarisabilities (of hydrides, halides, three metallocenes and OsO4), ωB97M-V is off by a mean of 0.31 Å³ (3.6%), which passes the limit of 6% that was set beforehand, as do its trends. It had no case like this one, so this counts as unchecked."], "vertical_ionisation_energy_eV": {"ωB97M-V": 8.68, "PBE0-D3(BJ)": 8.86, "r²SCAN-D4": 8.8, "B2GP-PLYP-D3(BJ)": 8.75, "CCSD(T)": 8.75}, "Hartree–Fock_orbitals_[binding_eV,kinetic_eV,electrons]": [[9.8, 21.7, 1, "moved to the ionisation energy"], [11.6, 20.9, 1], [12.1, 22.6, 1], [12.7, 24.5, 3], [13.5, 23.7, 1], [13.9, 20.7, 1], [14.9, 19.5, 2], [15.3, 18.7, 1], [15.9, 22.6, 2], [20.3, 16.1, 1], [22.0, 15.4, 1], [30.1, 15.1, 2], [31.5, 12.5, 2]], "BEB_cross_section_Å²": {"10 eV": 0.156, "12 eV": 0.41, "15 eV": 1.4, "20 eV": 3.73, "30 eV": 6.79, "50 eV": 9.11, "70 eV": 9.44, "100 eV": 8.97, "200 eV": 6.85, "500 eV": 3.88, "1000 eV": 2.32}, "its_peak": {"eV": 67, "Å²": 9.44}, "BEB_rate_coefficient_for_Maxwellian_electrons_m³_per_s": {"kT = 2 eV": {"value": 2.7e-16, "with_the_methods'_highest_and_lowest_ionisation_energies": [2.5e-16, 2.7e-16]}, "kT = 3 eV": {"value": 2.1e-15, "with_the_methods'_highest_and_lowest_ionisation_energies": [2e-15, 2.1e-15]}, "kT = 5 eV": {"value": 1.3e-14, "with_the_methods'_highest_and_lowest_ionisation_energies": [1.3e-14, 1.3e-14]}, "kT = 10 eV": {"value": 6.8e-14, "with_the_methods'_highest_and_lowest_ionisation_energies": [6.8e-14, 6.8e-14]}}, "on_G₀W₀'s_levels": {"G₀W₀_levels_[binding_eV,kinetic_eV,electrons,make-up]": [[9.0, 21.5, 1, "68% P 3p, 31% Cl 3p"], [11.3, 21.9, 1, "55% Cl 3p, 23% P 3p"], [11.7, 22.8, 1, "62% Cl 3p"], [12.1, 24.8, 3, "99% Cl 3p"], [12.7, 23.9, 1, "99% Cl 3p"], [13.3, 20.2, 1, "82% Cl 3p"], [14.0, 19.2, 3, "71% Cl 3p, 24% P 3p"], [15.1, 22.6, 2, "74% Cl 3p"], [18.9, 16.1, 1, "43% P 3s, 36% Cl 3p"], [19.8, 15.7, 1, "47% P 3s, 30% Cl 3p"], [25.7, 15.2, 2, "87% Cl 3s"], [27.0, 12.4, 2, "71% Cl 3s"]], "BEB_cross_section_Å²": {"10 eV": 0.113, "12 eV": 0.384, "15 eV": 1.7, "20 eV": 4.29, "30 eV": 7.65, "50 eV": 10.1, "70 eV": 10.4, "100 eV": 9.78, "200 eV": 7.39, "500 eV": 4.17, "1000 eV": 2.48}, "its_peak": {"eV": 65, "Å²": 10.4}, "BEB_rate_coefficient_for_Maxwellian_electrons_m³_per_s": {"kT = 2 eV": 2.9e-16, "kT = 3 eV": 2.3e-15, "kT = 5 eV": 1.5e-14, "kT = 10 eV": 7.7e-14}, "agreement": "Its first level, at 8.96 eV, is 3% above ωB97M-V's vertical ionisation energy. Its peak is 10% above that on Hartree–Fock's levels, and its rate at kT = 3 eV is 11% above theirs."}, "in_ωB97M-V": {"dipole_moment_D": 0.66, "mean_polarisability_Å³": 8.19}, "atoms_in_ωB97X-D3(BJ)_Å": "P 0.000 0.000 0.000; Cl -0.619 -0.300 1.909; Cl 1.684 -1.129 -0.065", "run_times": ["ωB97X-D3(BJ) relaxations of a neutral species, with its vibrations, and its single points in four functionals and with spin–orbit coupling, and its ions at that structure, its Hartree–Fock orbitals and its dipole in small fields, in PySCF (3 atoms): 111 s on 4 vCPUs (AMD EPYC).", "ωB97X-D3(BJ) single points of a neutral and its cation, with the neutral's Hartree–Fock orbitals and G0W0 levels, in PySCF (3 atoms): 30 s on 4 vCPUs (AMD EPYC)."]}